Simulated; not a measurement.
{"step": "Rh(cyclo[C(CHCH3)CHCHCHCH])(chd)* → Rh(chd)* + cyclo[C(CHCH3)CHCHCHCH]*", "abbreviations": {"chd": "1,3-cyclohexadiene, C6H8"}, "face": "Rh(211)", "about": "Part of a network of reactions for the thermal atomic layer deposition of Rh on itself. The slab was cut from the crystal at rev-vdW-DF2's lattice (a = 3.811 Å), and is 8.4 Å thick, with its lowest 50% of atoms held. It has (111) terraces three atoms wide, between (100) steps. In rev-vdW-DF2's tests of this slab with Cl, CO and an adatom, a finer k-mesh than the energies' moved an energy of adsorption by up to 0.02 eV (1.3%), a wider cell (where the site was the same) by 0.006 eV (0.4%), and more held layers by 0.03 eV (1.7%), where the percentages are of those energies' mean size. The clean slab has no moment in rev-vdW-DF2, but r²SCAN+rVV10 has a magnetic state that is 2 meV an atom lower, which isn't used.", "method": "Plane-wave PAW DFT in our DFT code. rev-vdW-DF2 made the structures and vibrations, from starts that learned potentials proposed, and r²SCAN+rVV10, optB88-vdW and RPBE are single points on those structures. optB88-vdW is close kin to rev-vdW-DF2, so their agreement shows little, and RPBE has no dispersion, so it binds large fragments too weakly. A star marks what is adsorbed. Each fragment is alone in its cell on a clean face, where a film that grows is crowded and rough. Energies are electronic, with no zero-point energy unless they say so. The slab is Rh120, with its lowest 60 atoms held, in a cell of 1.78 nm² by 25 Å, with a dipole correction. Its k-mesh is 2×2 shifted for structures and 2×2 shifted for energies, which are extrapolated from a Gaussian smearing of 0.2 eV. Each energy had a search for lower electronic states. rev-vdW-DF2's also tested for a magnet, and the other methods have spin only where it found one. Wavenumbers are with the slab held still, so by the reduced mass the stretch of a bond to one of its atoms is too low, by up to about half where that atom is much the lighter. Reactants and products are each at their lowest found, and apart, from runs that aren't among those timed here. Atoms count as bonded within 1.22 times the sum of their covalent radii plus 0.1 Å, and hollows of different stacking aren't told apart.", "search": "The learned potential PET-MAD began 32 scans, and refined the lowest, which it also tried at 24 other places. Another learned potential climbed from 32 copies of the lowest tops. DFT tried 3 of the lowest paths, and a lower one may exist. Moves between sites and conformers are taken to be faster than the step. One calculator jumped between all these structures, which is the likely cause of any warning on its trajectory's energy.", "known_errors": ["Against 15 barriers of small molecules on Ru, Rh, Ir and NiAl, derived from measurements (three are those of functionals that match molecular beams, one of them RPBE), the mean absolute error was 0.41 eV (46% of the mean size) in rev-vdW-DF2, 0.50 (55%) in r²SCAN+rVV10, 0.35 (39%) in optB88-vdW and 0.16 (18%) in RPBE. On average rev-vdW-DF2 put the 7 from the gas 0.56 eV (77%) too low, the 5 splittings on the surface 0.29 eV (31%) too low and the 3 recombinations 0.28 eV (22%) too high. In rev-vdW-DF2, 29 differences between them of over 0.2 eV (0.87 on average) were 58% off, and 86% had the right sign. So rev-vdW-DF2 missed our pass mark (0.2 eV and 25%, with differences under 50% off and 85% right in sign). RPBE met it. Trends between faces are barely tested. No measured case had a halogen, a precursor or a large ligand, or was on Mo or a silicide.", "In all 26 whole reactions that were checked against tabulated enthalpies (of metal halides, carbonyls and RuO₄), all four methods put the way from the gaseous precursor to the film too far uphill, by a mean 1.6 to 1.9 eV a molecule (47% to 57% of the mean size). Their spread doesn't show this error, and how it's shared among the steps is unknown.", "A random 162 steps were searched again on PET-MAD alone, about three times as hard and from another seed. In rev-vdW-DF2 its top was over 0.1 eV lower (about 14% of a typical barrier) in 24, and that much higher in 11. Only 10 of the lower ones were converged saddles that lead to the products, and those were at most 0.5 eV lower.", "As a test of the program alone, VASP made r²SCAN+rVV10 single points on the same structures for 1099 steps of smaller fragments without spin. Its barriers differed from our DFT code's by a mean 0.004 eV (0.6% of their mean size), and by at most 0.03."], "outcome": "The top is a saddle that was converged on DFT's forces, with a negative curvature along its mode. DFT relaxations from its two sides gave the structures before and after it. Those could stop at 0.05 eV/Å, so either may be a shelf and no true minimum.", "top_above_the_reactants_eV": {"r²SCAN+rVV10": 0.31, "optB88-vdW": 0.43, "RPBE": 0.37}, "reaction_energy_eV": {"rev-vdW-DF2": -0.63, "r²SCAN+rVV10": -0.67, "optB88-vdW": -0.62, "RPBE": -0.72, "range": "0.10 eV, 15% of their mean size (0.05 eV without RPBE)", "signs": "agree"}, "rates": {"about": "By transition-state theory, at kT/h over the highest in free energy of the top and the two sides, with no tunnelling, diffusion or count of equivalent paths. Where two fragments meet, a constant is per site, and is to be multiplied by both coverages. The adsorbate's atoms vibrate harmonically on a rigid slab, with imaginary modes and those under 50 cm⁻¹ raised to that, which understates the entropy of what is loosely bound.", "°C": [200, 300, 400], "forward": {"rev-vdW-DF2_zero_point_change_to_the_top_eV": -0.05, "rev-vdW-DF2_prefactor_over_the_top_at_300_°C_per_s": "1.7e+12", "log10_rate_constant_per_s": {"rev-vdW-DF2": [9.0, 9.6, 10.0], "r²SCAN+rVV10": [9.4, 9.9, 10.3], "optB88-vdW": [8.1, 8.9, 9.4], "RPBE": [8.8, 9.4, 9.9], "range": [1.3, 1.0, 0.9], "range_without_RPBE": [1.3, 1.0, 0.9]}}, "backward": {"rev-vdW-DF2_zero_point_change_to_the_top_eV": -0.02, "rev-vdW-DF2_prefactor_over_the_top_at_300_°C_per_s": "1.3e+12", "log10_rate_constant_per_s": {"rev-vdW-DF2": [1.9, 3.7, 5.0], "r²SCAN+rVV10": [1.9, 3.7, 4.9], "optB88-vdW": [1.1, 3.0, 4.4], "RPBE": [0.7, 2.7, 4.1], "range": [1.2, 1.0, 0.9], "range_without_RPBE": [0.8, 0.7, 0.6]}}}, "in_rev-vdW-DF2": {"apart": {"Rh(cyclo[C(CHCH3)CHCHCHCH])(chd)*": "Rh to 5 Rh; C to 1 Rh (×7)", "Rh(chd)*": "Rh to 5 Rh; C to 1 Rh (×2)", "cyclo[C(CHCH3)CHCHCHCH]*": "C to 1 Rh (×5)"}, "along_the_path": {"before": {"eV_against_the_top_on_the_structures_mesh": -0.16, "parting_Rh1–C6_Å": 2.2, "bonded": "Rh to 5 Rh; C to 1 Rh (×7); C to 2 Rh"}, "top": {"eV_against_the_top_on_the_structures_mesh": 0.0, "parting_Rh1–C6_Å": 2.44, "bonded": "Rh to 5 Rh; C to 1 Rh (×8); C to 2 Rh"}, "after": {"eV_against_the_top_on_the_structures_mesh": -0.24, "parting_Rh1–C6_Å": 3.09, "bonded": "Rh to 5 Rh; C to 1 Rh (×8); C to 2 Rh"}}, "at_the_top": {"bonds_to_the_slab_Å": {"Rh1–Rh(s)": [2.56, 2.56, 2.61, 2.62, 2.66], "C6–Rh(s)": [2.43], "C8–Rh(s)": [2.11], "C9–Rh(s)": [2.47], "C11–Rh(s)": [2.17], "C13–Rh(s)": [2.19], "C15–Rh(s)": [2.2], "C17–Rh(s)": [2.2, 2.43], "C19–Rh(s)": [2.25], "C29–Rh(s)": [2.12]}, "own_bonds_Å": {"Rh1–C6": 2.44, "C2–C6": 1.52, "C6–C8": 1.45, "C8–C9": 1.46, "C9–C11": 1.44, "C11–C13": 1.48, "C8–C15": 1.48, "C13–C15": 1.43, "C17–C19": 1.48, "Rh1–C21": 2.1, "C19–C21": 1.47, "C21–C23": 1.52, "C23–C26": 1.54, "C17–C29": 1.44, "C26–C29": 1.51}, "bader_charge_e": -0.31, "bader_charges_e": {"Rh1": 0.16, "C2": 0.03, "C6": -0.1, "C8": -0.08, "C9": -0.1, "C11": -0.09, "C13": -0.09, "C15": -0.1, "C17": -0.14, "C19": -0.09, "C21": -0.1, "C23": 0.04, "C26": 0.05, "C29": -0.07}, "work_function_eV": {"clean": 5.14, "with_it": 4.18}, "d_band_centre_of_the_bonded_atoms_when_clean_eV": -1.72, "largest_move_of_a_slab_atom_Å": 0.21, "wavenumbers_cm-1": "80i 76 80 105 119 123 145 153 169 180 200 203 220 255 281 291 300 328 359 398 403 435 487 516 554 573 579 641 671 743 744 764 788 792 804 817 841 853 857 866 867 888 910 934 960 965 984 1000 1012 1026 1031 1042 1084 1094 1146 1159 1175 1209 1234 1258 1277 1283 1299 1309 1323 1332 1347 1358 1365 1380 1397 1407 1419 1425 2658 2665 2873 2873 2916 2918 2918 2973 2978 2998 3006 3014 3071 3086 3097 3099", "structure_Å": "Rh1 0.00 0.00 0.79; C2 -2.00 -0.72 3.08; H3 -2.53 -0.57 4.04; H4 -2.65 -1.36 2.44; H5 -1.09 -1.30 3.28; C6 -1.70 0.61 2.42; H7 -0.88 1.18 2.88; C8 -2.82 1.47 2.09; C9 -4.16 1.05 1.72; H10 -4.55 0.04 1.86; C11 -4.99 2.21 1.55; H12 -6.07 2.20 1.71; C13 -4.16 3.39 1.86; H14 -4.59 4.33 2.20; C15 -2.83 2.95 2.15; H16 -2.07 3.52 2.68; C17 3.82 0.77 1.78; H18 4.35 1.73 2.00; C19 2.34 0.85 1.71; H20 1.97 1.86 1.92; C21 1.51 -0.23 2.24; H22 0.97 0.05 3.16; C23 2.17 -1.59 2.33; H24 1.57 -2.28 2.95; H25 2.19 -2.08 1.32; C26 3.61 -1.53 2.85; H27 3.60 -1.33 3.94; H28 4.09 -2.52 2.72; C29 4.46 -0.45 2.21; H30 5.47 -0.35 2.63; Rh(s) -0.13 1.47 -1.37; Rh(s) 0.43 -1.23 -1.41; Rh(s) 2.24 0.60 -0.52; Rh(s) -2.30 1.03 0.10; Rh(s) -1.76 -1.69 0.01; Rh(s) -4.78 1.90 -0.59; Rh(s) -2.92 3.69 0.08; Rh(s) 4.18 2.38 0.01; Rh(s) 4.66 -0.37 0.10"}}, "notes": ["Whatever has over nine atoms other than H is in a wider cell than the rest. Each energy is taken against its own cell's clean slab."], "doubts": ["Some of these results are doubtful; see the notes after them."], "notes_on_the_results": {"doubts": ["Rh(cyclo[C(CHCH3)CHCHCHCH])(chd)* has a ring that lies on the slab, and holds its Rh by only one carbon, so it's well on the way to splitting."]}, "run_times": ["a search for a fragment's poses with the learned potential PET-MAD (150 atoms): 2,185 s on 16 vCPUs (AMD EPYC).", "a search for a step's saddles with the learned potential PET-MAD (150 atoms): 2,228 s on 16 vCPUs (AMD EPYC).", "rev-vdW-DF2 search for a saddle and its ends in our DFT code, with the learned potential PET-MAD choosing the steps, 5 runs (150 atoms): 673 to 2,486 s each on 16 vCPUs (AMD EPYC).", "rev-vdW-DF2 relaxation of a slab in our DFT code (120 atoms): 124 s on 16 vCPUs (AMD EPYC).", "rev-vdW-DF2 single point on a slab in our DFT code, with a search for lower electronic states, 3 runs (120 to 150 atoms): 351 to 884 s each on 16 vCPUs (Intel Xeon).", "r²SCAN+rVV10 single point on a slab in our DFT code, with a search for lower electronic states, 2 runs (120 to 150 atoms): 288 to 295 s each on 16 vCPUs (AMD EPYC).", "optB88-vdW single point on a slab in our DFT code, with a search for lower electronic states, 2 runs (120 to 150 atoms): 85 to 100 s each on 16 vCPUs (AMD EPYC).", "RPBE single point on a slab in our DFT code, with a search for lower electronic states, 2 runs (120 to 150 atoms): 159 to 174 s each on 16 vCPUs (Intel Xeon).", "searches for saddles and their ends with a learned potential, and not DFT (150 atoms): 49 s on one shared H100.", "rev-vdW-DF2 force constants of an adsorbate by finite differences in our DFT code, 5 runs (150 atoms): 1,611 to 6,200 s each on 16 vCPUs (AMD EPYC, Intel Xeon)."]}